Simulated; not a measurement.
{"formula": "Al8SbAs7", "space_group": "F-43m", "property": "a dopant's or impurity's charge states, levels and formation energy", "of": {"defect": "B on Sb's site"}, "series": ["Guests on Sb's site in Al8SbAs7 (F-43m)", "B on Sb's site in different crystals"], "results": {"r²SCAN": {"method": {"name": "r²SCAN supercell at one k-point, searched from several starting structures in PBEsol, corrected for its size, and set against HSE06's band edges, with the energies of the states that are stable or nearly so from a larger supercell of 128 atoms at four k-points", "program": "VASP 6.6.1 for the supercells and the alignment of the band edges, and our DFT code for the host's permittivities, gap in HSE06 and competing phases, with our own scripts for the search, the relaxations and the size correction", "known_error": "As it's run here, against 16 measured levels of s and p elements on a site (12 in Si or Ge), this method was 0.09 eV off on average, or 7% of the gap (34% at worst), where guessing mid-gap is 31% off. That passed our mark. It gave no value for 2 more. The tests of the method as it's run here weren't blind: the calculation, and our rules for which values count, were refined after results on those cases had been seen, though nothing was fitted to them. Formation energies were checked only for 8 interstitial 3d metals in Si, and were 0.43 eV (16%) from measured ones on average, and mostly too low.", "formation_energies": "They are VASP's, all raised by 0.02 eV, which is our DFT code's difference from it on single points at a charge of −2, each with its own elements. That is because VASP's PAW files here are lighter."}, "values": {"host_band_gap_in_HSE06_eV": 1.65, "stable_charges": [0, -1, -2], "further_charges_may_be_stable": true, "transition_levels": [{"charges": "0/-1", "above_valence_band_eV": null, "below_conduction_band_eV": null}, {"charges": "-1/-2", "above_valence_band_eV": 0.73, "below_conduction_band_eV": 0.93}], "formation_energy_with_fermi_level_at_valence_band_top_eV": {"0": null, "-1": 2.72, "-2": 3.44}, "formation_energy_with_fermi_level_in_mid_gap_eV": 1.79, "growth_for_these_energies": {"favours_the_defect": "most", "chemical_potentials_from_elements_at_0_K_eV": {"B": -0.09, "Sb": -0.54}, "in_equilibrium_with": ["the phases into which the crystal would decompose, in its place", "elemental Al", "solid Al₂₃B₅₀ from the Materials Project", "solid AlSb from the Materials Project"]}, "unpaired_electrons": {"-1": 1, "-2": 0}}, "bader_charges": {"method": "Bader's partition of r²SCAN's density in our DFT code, on VASP's structures and spins, in units of e. They are usually much smaller than formal charges.", "by_the_cell's_charge": {"−1": {"guest": -2.78, "atom_that_it_replaces": -1.96, "nearest_neighbours": [{"element": "Al", "count": 4, "mean_charge": 2.04, "in_the_perfect_crystal": 2.07}]}, "−2": {"guest": -3.05, "atom_that_it_replaces": -1.96, "nearest_neighbours": [{"element": "Al", "count": 4, "mean_charge": 2.04, "in_the_perfect_crystal": 2.07}]}}}, "second_code": {"method": "Our DFT code repeated the stable states in r²SCAN as single points on VASP's structures and spins, with its own PAW files and its own energies of the elements. It then searched each for a lower electronic state, with the spin free and the atoms held. The structures, the band edges, any change in a larger supercell and any hydrogen-like estimate are taken from the first calculation, so those aren't checked.", "levels_above_valence_band": {"(−1/−2)": {"VASP_eV": 0.73, "dft_eV": 0.72, "difference_as_percent_of_the_gap": -0.7}}, "formation_energy_from_the_elements_in_mid_gap": {"VASP_eV": 2.22, "dft_eV": 2.24, "difference_as_percent": 1.0}, "search_by_charge": {"−1": "It found no state more than 0.05 eV lower.", "−2": "It found no state more than 0.05 eV lower."}}}, "HSE06": {"method": {"name": "HSE06 supercell at one k-point, with the atoms relaxed from where r²SCAN left them after a search in PBEsol, and corrected for its size, with r²SCAN's changes of energy in a larger supercell of 128 atoms at four k-points", "program": "Our DFT code, after the semilocal runs in VASP 6.6.1, with our own scripts for the search, the relaxations and the size correction", "known_error": "As it's run here, against 18 measured levels of s and p elements on a site (13 in Si or Ge), this method was 0.08 eV off on average, or 9% of the gap (36% at worst), and mostly too high, where guessing mid-gap is 32% off. That passed our mark. The tests of the method as it's run here weren't blind: the calculation, and our rules for which values count, were refined after results on those cases had been seen, though nothing was fitted to them."}, "values": {"host_band_gap_eV": 1.66, "stable_charges": [0, -1, -2], "further_charges_may_be_stable": true, "transition_levels": [{"charges": "0/-1", "above_valence_band_eV": 0.13, "below_conduction_band_eV": 1.53, "doubt": "Its hole may be widely spread, which in so small a cell makes it too deep"}, {"charges": "-1/-2", "above_valence_band_eV": 0.6, "below_conduction_band_eV": 1.06}], "capture_of_a_carrier": {"doubt": "In r²SCAN a larger supercell with four k-points makes the relaxation energy 113% higher. Neither cell's value is known to be right. This capture's own is the first cell's, so it and the distance, Huang–Rhys factor, barrier and emission that go with it can't be trusted. The zero-phonon line doesn't depend on it.", "charge_before": -1, "captures": "electron", "zero_phonon_line_eV": 1.06, "relaxation_energy_eV": 0.28, "mean_phonon_energy_meV": 47, "huang_rhys_factor": null, "classical_barrier_to_nonradiative_capture_eV": null, "emission_peak_if_radiative_eV": null, "emission_width_at_300_K_eV": null}}}, "DD-RSH-CAM": {"method": {"name": "DD-RSH-CAM supercell at one k-point, with the atoms relaxed from where r²SCAN left them after a search in PBEsol, and corrected for its size, with r²SCAN's changes of energy in a larger supercell of 128 atoms at four k-points", "program": "Our DFT code, after the semilocal runs in VASP 6.6.1, with our own scripts for the search, the relaxations and the size correction", "known_error": "As it's run here, against 16 measured levels of s and p elements on a site (13 in Si or Ge), this method was 0.10 eV off on average, or 10% of the gap (42% at worst), and mostly too high, where guessing mid-gap is 31% off. That passed our mark. It gave no value for 2 more. The tests of the method as it's run here weren't blind: the calculation, and our rules for which values count, were refined after results on those cases had been seen, though nothing was fitted to them."}, "values": {"host_band_gap_eV": 1.78, "stable_charges": [0, -1, -2], "further_charges_may_be_stable": true, "transition_levels": [{"charges": "0/-1", "above_valence_band_eV": 0.23, "below_conduction_band_eV": 1.55, "doubt": "Its hole may be widely spread, which in so small a cell makes it too deep"}, {"charges": "-1/-2", "above_valence_band_eV": 0.7, "below_conduction_band_eV": 1.09}], "capture_of_a_carrier": {"doubt": "In r²SCAN a larger supercell with four k-points makes the relaxation energy 113% higher. Neither cell's value is known to be right. This capture's own is the first cell's, so it and the distance, Huang–Rhys factor, barrier and emission that go with it can't be trusted. The zero-phonon line doesn't depend on it.", "charge_before": -1, "captures": "electron", "zero_phonon_line_eV": 1.09, "relaxation_energy_eV": 0.28, "mean_phonon_energy_meV": 47, "huang_rhys_factor": null, "classical_barrier_to_nonradiative_capture_eV": null, "emission_peak_if_radiative_eV": null, "emission_width_at_300_K_eV": null}}}}, "formation_energy_from_the_elements_in_mid_gap": {"about": "The guest comes from its element at 0 K, and any atom that it replaces returns to its own, so no compound limits their chemical potentials. The Fermi level is in the middle of HSE06's gap, and each method has its own lowest charge there. The elements have r²SCAN's structures and magnetic orders in each method, but for weak moments and moves worth under 0.05 eV, and any change that r²SCAN found in a larger supercell is added in each. Unless it's noted otherwise, the r²SCAN and rev-vdW-DF2 values are VASP's, shifted by our DFT code's difference from it on single points in r²SCAN. The HSE06 value comes from the same code and supercells as its levels, with no dispersion forces. The rev-vdW-DF2 value comes from single points in VASP on r²SCAN's structures and spins, at each charge within 0.5 eV of the lowest in r²SCAN. HSE06's and rev-vdW-DF2's formation energies haven't been checked against measurements.", "r²SCAN": {"program": "VASP, shifted towards our DFT code", "charge": -2, "energy_eV": 2.24}, "HSE06": {"program": "our DFT code", "charge": -2, "energy_eV": 2.29, "by_charge_with_fermi_level_at_valence_band_top_eV": {"0": 3.21, "−1": 3.34, "−2": 3.95}}, "rev-vdW-DF2": {"program": "VASP, shifted towards our DFT code", "charge": -2, "energy_eV": 1.68}, "agreement": {"on_the_sign": "they agree", "spread_eV": 0.61, "spread_as_percent_of_the_mean_size": 29}}, "explaining_quantities": {"about": "These are for the first supercell, and the charges that came out stable, except those whose energy is only an estimate. Each functional relaxes from the last one's structure, and stops once it's predicted to gain under 8 meV more (16 in r²SCAN, after its first step), so distances may be a few hundredths of an Å off its own minimum, or still the last one's. One k-point can split bonds that should be equal, by as much as 6% for a soft centre in a narrow gap, and so a splitting of that size doesn't show a real distortion. A guest's move off its site may be false too. Orbitals are Kohn–Sham ones at the supercell's one k-point, which misses the band edges, and count from that functional's own valence-band top with no correction for the cell's charge, so they aren't transition levels. The nearest atoms needn't all be bonded.", "host_band_edges_on_r²SCAN's_structure_with_the_mean_potentials_aligned": {"r²SCAN": {"valence_band_top_eV": 0.0, "conduction_band_bottom_eV": 1.37}, "HSE06": {"valence_band_top_eV": -0.25, "conduction_band_bottom_eV": 1.4}}, "host_static_permittivity_in_r²SCAN_principal_values": [10.5, 10.5, 10.5], "r²SCAN": {"moments_and_shares": "within VASP's atomic spheres", "nearest_atoms_of_the_replaced_atom_Å": {"Al": [2.59, 2.59, 2.59, 2.59]}, "by_charge": {"-1": {"nearest_atoms_Å": {"Al": [2.09, 2.1, 2.1, 2.14]}, "guest_off_its_site_Å": 0.05, "largest_move_of_a_host_atom_Å": 0.5, "the_cell's_moment_μB": 1, "moment_on_the_guest_μB": 0.17, "highest_filled_orbital": {"eV": -0.02, "percent_on_the_guest": 11}, "lowest_empty_orbital": {"eV": 0.3, "percent_on_the_guest": 24}}, "-2": {"nearest_atoms_Å": {"Al": [2.07, 2.07, 2.07, 2.07]}, "guest_off_its_site_Å": 0.02, "largest_move_of_a_host_atom_Å": 0.54, "the_cell's_moment_μB": 0, "highest_filled_orbital": {"eV": 0.1, "percent_on_the_guest": 19}, "lowest_empty_orbital": {"eV": 2.04, "percent_on_the_guest": 0}}}}, "HSE06": {"moments_and_shares": "Hirshfeld's and Voronoi's, in our DFT code", "nearest_atoms_of_the_replaced_atom_Å": {"Al": [2.58, 2.58, 2.58, 2.59]}, "by_charge": {"0": {"nearest_atoms_Å": {"Al": [2.11, 2.12, 2.13, 2.22]}, "guest_off_its_site_Å": 0.1, "largest_move_of_a_host_atom_Å": 0.48, "the_cell's_moment_μB": 0, "highest_filled_orbital": {"eV": -0.09, "percent_on_the_guest": 6}, "lowest_empty_orbital": {"eV": 0.3, "percent_on_the_guest": 19}}, "-1": {"nearest_atoms_Å": {"Al": [2.1, 2.11, 2.17, 2.18]}, "guest_off_its_site_Å": 0.08, "largest_move_of_a_host_atom_Å": 0.48, "the_cell's_moment_μB": 1, "moment_on_the_guest_μB": 0.31, "highest_filled_orbital": {"eV": -0.04, "percent_on_the_guest": 9}, "lowest_empty_orbital": {"eV": 0.71, "percent_on_the_guest": 28}}, "-2": {"nearest_atoms_Å": {"Al": [2.07, 2.07, 2.07, 2.07]}, "guest_off_its_site_Å": 0.02, "largest_move_of_a_host_atom_Å": 0.54, "the_cell's_moment_μB": 0, "highest_filled_orbital": {"eV": 0.06, "percent_on_the_guest": 14}, "lowest_empty_orbital": {"eV": 2.32, "percent_on_the_guest": 0}}}}, "DD-RSH-CAM": {"moments_and_shares": "Hirshfeld's and Voronoi's, in our DFT code", "nearest_atoms_of_the_replaced_atom_Å": {"Al": [2.58, 2.58, 2.58, 2.58]}, "by_charge": {"0": {"nearest_atoms_Å": {"Al": [2.12, 2.14, 2.14, 2.26]}, "guest_off_its_site_Å": 0.13, "largest_move_of_a_host_atom_Å": 0.47, "the_cell's_moment_μB": 0, "highest_filled_orbital": {"eV": -0.1, "percent_on_the_guest": 7}, "lowest_empty_orbital": {"eV": 0.51, "percent_on_the_guest": 21}}, "-1": {"nearest_atoms_Å": {"Al": [2.1, 2.11, 2.16, 2.18]}, "guest_off_its_site_Å": 0.08, "largest_move_of_a_host_atom_Å": 0.48, "the_cell's_moment_μB": 1, "moment_on_the_guest_μB": 0.31, "highest_filled_orbital": {"eV": -0.05, "percent_on_the_guest": 10}, "lowest_empty_orbital": {"eV": 0.87, "percent_on_the_guest": 28}}, "-2": {"nearest_atoms_Å": {"Al": [2.07, 2.07, 2.07, 2.07]}, "guest_off_its_site_Å": 0.02, "largest_move_of_a_host_atom_Å": 0.53, "the_cell's_moment_μB": 0, "highest_filled_orbital": {"eV": 0.05, "percent_on_the_guest": 15}, "lowest_empty_orbital": {"eV": 2.45, "percent_on_the_guest": 0}}}}}, "structure": {"host": {"relaxed_in": "r²SCAN", "relaxed_by": "our DFT code", "cell": {"a": 11.485}, "sites": [["Al", "16e", 0.13, 0.13, 0.13], ["Al", "16e", 0.6246, 0.6246, 0.6246], ["Sb", "4a", 0, 0, 0], ["As", "4b", 0.5, 0.5, 0.5], ["As", "24g", 0.5005, 0.25, 0.25]], "starting_structure": "an ordered model of a disordered alloy, made by putting other elements into a structure from the Materials Project or the Crystallography Open Database and relaxing it with the learned potential PET-OMat"}, "defect_in_r²SCAN": {"supercell_vectors_Å": [[0.0, 11.485, 0.0], [-11.485, 0.0, 0.0], [0.0, 0.0, 11.485]], "the_16_nearest_atoms_from_the_guest_by_charge_Å": {"-1": [["Al", -1.19, -1.2, 1.23], ["Al", -1.19, 1.29, -1.15], ["Al", 1.3, -1.19, -1.14], ["Al", 1.27, 1.24, 1.19], ["As", 0.04, -2.76, -2.76], ["As", -2.76, 0.04, -2.77], ["As", -2.78, -2.79, 0.02], ["As", -2.77, 0.02, 2.82], ["As", 0.02, -2.78, 2.82], ["As", 0.01, 2.83, -2.78], ["As", 0.03, 2.81, 2.8], ["As", 2.84, 0.0, -2.78], ["As", 2.82, 0.02, 2.8], ["As", -2.79, 2.85, 0.02], ["As", 2.86, -2.8, 0.02], ["As", 2.84, 2.83, 0.02]], "-2": [["Al", 1.18, 1.18, 1.22], ["Al", 1.18, -1.22, -1.18], ["Al", -1.22, 1.18, -1.18], ["Al", -1.2, -1.2, 1.2], ["As", 2.79, -0.04, -2.79], ["As", -0.04, 2.79, -2.79], ["As", 2.79, 2.79, 0.04], ["As", 0.0, 2.79, 2.81], ["As", -2.81, 0.01, -2.79], ["As", 0.0, -2.81, -2.79], ["As", -2.81, 2.79, 0.0], ["As", 2.79, -2.81, 0.0], ["As", 2.79, 0.0, 2.82], ["As", -2.81, -0.02, 2.81], ["As", -0.02, -2.81, 2.81], ["As", -2.81, -2.81, 0.02]]}}}, "notes": {"on all the methods": ["Charges from 0 to −2 were calculated, in a supercell of 64 atoms whose images lie 11.5 Å apart. There, at one mean-value k-point, away from Γ, VASP relaxed 29 defect structures with PBEsol, and then, with r²SCAN, the best at each charge that the defect held. A relaxation stops, often at its first step in the second functional, once it is predicted to gain under 4 meV more in the first or 8 meV in the second (16 after its first step), and that gain is counted. One that runs out of steps may have up to 50 meV left. The size correction (after Kumagai and Oba) uses a static permittivity of 10.5. Of the structures in PBEsol, 20 began from random distortions, at charges of 0, −1 and −2. Where PBEsol left other forms near the best there, the lowest few were relaxed in r²SCAN too. That stage found no clearly lower state that is counted.", "Only the nearest neighbours are listed, so longer bonds may be left out.", "Every value leaves out spin–orbit coupling, which in r²SCAN narrows the host's gap by 0.13 eV (9%).", "The host was relaxed with its symmetry kept. On a coarser k-mesh that both codes took, VASP's gap with the supercell's PAW files differs from our DFT code's in HSE06 by +0.020 eV (+1.2%), and in DD-RSH-CAM by +0.085 eV (+4.8%). The conduction-band bottom is set by our DFT code's gap, so depths below it from VASP's cells would change by as much against VASP's own.", "DD-RSH-CAM's share of exact exchange comes from the electronic permittivity in r²SCAN, and wasn't made self-consistent. Fitted to the screening in the random-phase approximation on r²SCAN's bands, its inverse range is 1.18 Å⁻¹.", "The search can still miss a lower structure. In 91 settled defects of a random sample, twelve further random starting structures at each charge that they held lowered the least energy at some Fermi level by over 0.1 eV in 11, in r²SCAN's first supercell. The median of those falls was 0.4 eV (17% of the gap), and the largest 1.9 eV. Counting unstable charges too, 27 of 424 states fell by over 0.1 eV. This record's values include no such further random structures.", "To scale any error here, 0.1 eV is 6% of this crystal's gap in HSE06. The tests and other runs of ours that the methods' notes cite mostly used earlier builds of the programs."], "on r²SCAN": ["Aligned by the mean electrostatic potential, HSE06's valence-band top lies 0.25 eV below r²SCAN's, and its conduction-band bottom 0.03 eV above r²SCAN's, whose gap is 1.37 eV with the supercell's settings. Unless it is said below, a deep level stays put while those edges move, so its depth changes by that edge's shift.", "With r²SCAN, VASP also relaxed the states that are stable or nearly so in a larger supercell, of 128 atoms whose images lie 16.2 Å apart, and corrected them likewise. That changed their energies by −0.03 eV at 0, −0.02 eV at −1 and −0.09 eV at −2. In that cell they and the perfect crystal were last relaxed with four k-points in place of one, which by itself changed their energies by up to 0.06 eV, except that a state with a trapped or a widely spread carrier kept one, and takes that change from a state without it. The results include those changes, while the structures and the relaxation that follows a capture are the first cell's. Any other charge takes the change of the nearest one that was repeated. Counting from the valence-band top, the first cell alone gave (0/−1) not settled; (−1/−2) at 0.80 eV.", "The level (0/−1) isn't given: a further hole may well be held like the one before it, but this method can't show how deeply. It isn't known whether the defect can turn positive.", "At a charge of −2, it has 4 Al at 2.07 Å, where Sb had 4 Al at 2.59 Å. At a charge of −1, with one unpaired electron and 32% of the atoms' spin on one B, it has 4 Al at 2.09 to 2.14 Å, where Sb had 4 Al at 2.59 Å.", "These energies put the crystal 20 meV per atom above its competing phases of other formulas, which is within the functional's error, so it is taken as level with them, which narrows the chemical potentials' range or fixes them.", "At a charge of −1 the defect can capture an electron from the conduction-band bottom, which frees 0.93 eV. The atoms then move, by 1.2 amu^½ Å in mass-weighted distance, and give 0.15 eV to phonons. Of that relaxation, 0.03 eV is the correction for the cell's size, mostly for the ions' polarisation beyond it. The motion and its forces are only those within the cell. By the forces that set off that motion, the phonons' mean energy is 44 meV. Any error in HSE06's gap passes into these energies. In our tests of an earlier version of this method in GaN, emission peaks were 0.15 to 0.9 eV too low, or 4 to 26% of its gap. In r²SCAN a larger supercell with four k-points makes the relaxation energy 113% higher. Neither cell's value is known to be right. This capture's own is the first cell's, so it and the distance, Huang–Rhys factor, barrier and emission that go with it can't be trusted. The zero-phonon line doesn't depend on it.", "These further numbers aren't settled. By r²SCAN's own states, at 0, −1 and −2, (0/−1) lies 0.17 eV inside the valence band. A carrier in a wide orbital is counted from its band edge there, and moves with it from r²SCAN to HSE06. The energy of so spread a hole depends on the cell. At its one k-point, the perfect crystal's highest filled level lies 0.14 eV below the valence-band top.", "These numbers aren't settled, and are only for information. With the Fermi level at the valence-band top, the formation energy came out at 2.64 eV or less at a charge of 0. A bound isn't a run's energy, but that of the next charge with a weakly bound carrier added.", "The chemical potentials rest on energies at 0 K in r²SCAN, by our DFT code, of the elements, the host and any competing phases, each relaxed within its symmetry and searched for lower magnetic states in small cells. Those phases were picked from lists of known and predicted crystals by earlier calculations and learned potentials' estimates, so one may have been missed. Unmeasured cells that seem to be only the host with a little of the guest weren't counted.", "The potentials depend on a compound of which our lists have no measured structure. If it isn't really so stable, the defect would usually cost less."], "on HSE06": ["Our DFT code then relaxed the perfect cell and four of the defect's structures in HSE06, on the same lattice. The perfect cell's atoms moved by up to 0.01 Å, which gained 0.00 eV, and the defect's structures were given the same moves beforehand. The valence-band top and the gap of 1.66 eV are HSE06's by our DFT code for the crystal's own cell, whose atoms were relaxed likewise, but on a k-mesh and with its symmetry kept. That widened the gap by 0.01 eV.", "A carrier is widely spread in the hybrid. In so small a cell such a hole's exchange with itself and the size correction tend to make its level too deep, and it may really be shallow.", "At each structure's end our DFT code searched for a lower electronic state, with the net spin free. The atoms were held in that search, so it can miss a state that is lower only once they have moved. For the states that count it found none more than 0.03 eV lower.", "With r²SCAN, VASP also relaxed the states that are stable or nearly so in a larger supercell, of 128 atoms whose images lie 16.2 Å apart, and corrected them likewise. That changed their energies by −0.03 eV at 0, −0.02 eV at −1 and −0.09 eV at −2. In that cell they and the perfect crystal were last relaxed with four k-points in place of one, which by itself changed their energies by up to 0.06 eV, except that a state with a trapped or a widely spread carrier kept one, and takes that change from a state without it. HSE06 wasn't run in that cell, and its energies at those charges are given the same changes. Any other charge takes the change of the nearest one that was repeated.", "As the Fermi level rises through the gap, the defect's charge goes from 0 to −1, then −2. (0/−1) lies 0.13 eV above the valence-band top and 1.53 eV below the conduction-band bottom. (−1/−2) lies 0.60 eV above the valence-band top and 1.06 eV below the conduction-band bottom. No positive state was found to be stable in the gap.", "Counting from the valence-band top, the study from r²SCAN's energies, in HSE06's gap of 1.65 eV on r²SCAN's structure, has (0/−1) not settled; (−1/−2) at 0.73 eV.", "At a charge of −2, it has 4 Al at 2.07 Å, where Sb had 4 Al at 2.58 Å. At a charge of −1, with one unpaired electron and 31% of the atoms' spin on one B, it has 4 Al at 2.10 to 2.18 Å, where Sb had 4 Al at 2.58 Å. At a charge of 0, it has 4 Al at 2.11 to 2.22 Å, where Sb had 4 Al at 2.58 Å.", "The defect's own relaxation in HSE06 gained 0.04 eV at 0, 0.25 eV at −1 and 0.01 eV at −2. At a charge of 0 a carrier has a wide orbital, which in so small a cell gains up to 0.09 eV too much by exchange with itself, so it may be bound that much less.", "At a charge of −1 the defect can capture an electron from the conduction-band bottom, which frees 1.06 eV. The atoms then move, by 1.7 amu^½ Å in mass-weighted distance, and give 0.28 eV to phonons. Of that relaxation, 0.03 eV is the correction for the cell's size, mostly for the ions' polarisation beyond it. The motion and its forces are only those within the cell. By the forces that set off that motion, the phonons' mean energy is 47 meV. Any error in HSE06's gap passes into these energies. This hybrid's light, as it's calculated here, wasn't checked against measurement. In r²SCAN a larger supercell with four k-points makes the relaxation energy 113% higher. Neither cell's value is known to be right. This capture's own is the first cell's, so it and the distance, Huang–Rhys factor, barrier and emission that go with it can't be trusted. The zero-phonon line doesn't depend on it.", "No run was made at a positive charge, since the search stops where PBEsol shows no level of the defect's own for more holes, so such a state isn't ruled out."], "on DD-RSH-CAM": ["Our DFT code then relaxed the perfect cell and four of the defect's structures in DD-RSH-CAM, on the same lattice. The perfect cell's atoms moved by up to 0.01 Å, which gained 0.00 eV, and the defect's structures were given the same moves beforehand. The valence-band top and the gap of 1.78 eV are DD-RSH-CAM's by our DFT code for the crystal's own cell, whose atoms were relaxed likewise, but on a k-mesh and with its symmetry kept. That hardly changed the gap. DD-RSH-CAM's share of exact exchange falls from 100% at short range to 12% at long range, which is the inverse of the crystal's electronic permittivity, and is half way between at 0.4 Å.", "A carrier that is widely spread in r²SCAN isn't shown to be localised in the hybrid. In so small a cell such a hole's exchange with itself and the size correction tend to make its level too deep, and it may really be shallow.", "At each structure's end our DFT code searched for a lower electronic state, with the net spin free. The atoms were held in that search, so it can miss a state that is lower only once they have moved. For the states that count it found none more than 0.03 eV lower.", "With r²SCAN, VASP also relaxed the states that are stable or nearly so in a larger supercell, of 128 atoms whose images lie 16.2 Å apart, and corrected them likewise. That changed their energies by −0.03 eV at 0, −0.02 eV at −1 and −0.09 eV at −2. In that cell they and the perfect crystal were last relaxed with four k-points in place of one, which by itself changed their energies by up to 0.06 eV, except that a state with a trapped or a widely spread carrier kept one, and takes that change from a state without it. DD-RSH-CAM wasn't run in that cell, and its energies at those charges are given the same changes. Any other charge takes the change of the nearest one that was repeated.", "As the Fermi level rises through the gap, the defect's charge goes from 0 to −1, then −2. (0/−1) lies 0.23 eV above the valence-band top and 1.55 eV below the conduction-band bottom. (−1/−2) lies 0.70 eV above the valence-band top and 1.09 eV below the conduction-band bottom. No positive state was found to be stable in the gap.", "Counting from the valence-band top, the study from r²SCAN's energies, in HSE06's gap of 1.7 eV, has (0/−1) not settled; (−1/−2) at 0.73 eV. That puts (−1/−2) 0.93 eV below HSE06's conduction-band bottom.", "At a charge of −2, it has 4 Al at 2.07 Å, where Sb had 4 Al at 2.58 Å. At a charge of −1, with one unpaired electron and 30% of the atoms' spin on one B, it has 4 Al at 2.10 to 2.18 Å, where Sb had 4 Al at 2.58 Å. At a charge of 0, it has 4 Al at 2.12 to 2.26 Å, where Sb had 4 Al at 2.58 Å.", "The defect's own relaxation in DD-RSH-CAM gained 0.05 eV at 0, 0.24 eV at −1 and 0.02 eV at −2.", "At a charge of −1 the defect can capture an electron from the conduction-band bottom, which frees 1.09 eV. The atoms then move, by 1.7 amu^½ Å in mass-weighted distance, and give 0.28 eV to phonons. Of that relaxation, 0.03 eV is the correction for the cell's size, mostly for the ions' polarisation beyond it. The motion and its forces are only those within the cell. By the forces that set off that motion, the phonons' mean energy is 47 meV. Any error in DD-RSH-CAM's gap passes into these energies. This hybrid's light, as it's calculated here, wasn't checked against measurement. In r²SCAN a larger supercell with four k-points makes the relaxation energy 113% higher. Neither cell's value is known to be right. This capture's own is the first cell's, so it and the distance, Huang–Rhys factor, barrier and emission that go with it can't be trusted. The zero-phonon line doesn't depend on it.", "No run was made at a positive charge, since the search stops where PBEsol shows no level of the defect's own for more holes, so such a state isn't ruled out."]}, "run_times": ["HSE06 single point, with a search for lower states, in our DFT code, 2 runs (64 atoms): 57 to 132 s each on 8 vCPUs (AMD EPYC).", "HSE06 relaxation, with a search for lower states, in our DFT code, 5 runs (64 atoms): 136 to 1,058 s each on 8 vCPUs (AMD EPYC, Intel Xeon).", "HSE06 band edges of the host in our DFT code (16 atoms): 17 s on 16 vCPUs (AMD EPYC).", "HSE06 relaxation of the host's own cell in our DFT code (16 atoms): 30 s on 8 vCPUs (AMD EPYC).", "HSE06 band edges of the host in our DFT code (16 atoms): 30 s on 8 vCPUs (AMD EPYC).", "DD-RSH-CAM single point, with a search for lower states, in our DFT code, 2 runs (64 atoms): 122 to 260 s each on 8 vCPUs (AMD EPYC, Intel Xeon).", "DD-RSH-CAM relaxation, with a search for lower states, in our DFT code, 5 runs (64 atoms): 182 to 1,341 s each on 8 vCPUs (AMD EPYC, Intel Xeon).", "DD-RSH-CAM band edges of the host in our DFT code (16 atoms): 21 s on 16 vCPUs (AMD EPYC).", "DD-RSH-CAM relaxation of the host's own cell in our DFT code (16 atoms): 45 s on 8 vCPUs (AMD EPYC).", "HSE06 single point of a reference in our DFT code, 2 runs (2 to 12 atoms): 18 s each on 8 vCPUs (AMD EPYC).", "r²SCAN single point, with a search for lower states, in our DFT code, 3 runs (64 atoms): 60 to 160 s each on 8 vCPUs (Intel Xeon).", "r²SCAN single point of a reference in our DFT code, 2 runs (2 to 12 atoms): 3 to 5 s each on 8 vCPUs (AMD EPYC)."]}